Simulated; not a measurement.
{"formula": "Ti3Nb3Al2", "space_group": "Pmmm", "property": "optical response and colour of a metal", "method": {"name": "r²SCAN", "program": "dft", "known_error": "In our tests on 21 metals, its reflectance near 633 nm missed the measured one by 4 percentage points in the median, but by 19 to 28 in copper, TiN and AuAl₂, and in an earlier test by 38 in VN."}, "notes": ["The spectrum is that of independent particles, without local fields or spin–orbit coupling. The free electrons' damping isn't calculated, but taken as 0.1 eV. The transitions between bands are smeared by 0.1 eV, and their lifetimes, which would smooth peaks and dips, are left out.", "A reflectance is a flat surface's at normal incidence, and the colour is that of its mirror reflection in daylight. They and ε are means over polarisations. The film is free-standing and has that mean ε, and the sunlight is AM1.5G. The sphere is far smaller than the wavelength, and a value for a range is a mean over photon energy.", "These are the figures of the magnetic order that is given, and can change much with that order. The plasma energy and colour can be far off if the moments are false.", "The lowest plasmon is taken as the first energy at which ε₁ rises through zero with an ε₂ under 2, or under 5 if that zero is sharp. The strongest peak of energy loss can lie far higher. Over 8 eV ε₁ often grazes zero, so the plasmon can be many eV wide, and another zero could have counted. Its energy hasn't been tested against measurement."], "caution": "The crystal's structure or ground state is in some doubt; see the notes after the results.", "structure": {"cell": {"a": 4.212, "b": 4.449, "c": 7.229}, "sites": [["Ti", "1a", 0, 0, 0], ["Ti", "1c", 0, 0, 0.5], ["Ti", "1f", 0.5, 0.5, 0], ["Nb", "1h", 0.5, 0.5, 0.5], ["Nb", "2r", 0, 0.5, 0.2491], ["Al", "2s", 0.5, 0, 0.2474]], "relaxed_in": "r²SCAN", "starting_structure": "a calculated one from the Alexandria database"}, "values": {"unscreened_plasma_energy_of_free_electrons_eV": 3.37, "least_unscreened_plasma_energy_over_polarisations_eV": 2.5, "polarisation_of_plasmon_and_onset": "along c", "lowest_plasmon_eV": 17.86, "interband_onset_eV": null, "reflectance_percent": {"450 nm": 54, "550 nm": 60, "633 nm": 60, "650 nm": 60}, "permittivity_at_633_nm": {"ε1": 0.3, "ε2": 29}, "interband_ε2": {"0.5 eV": 78, "0.75 eV": 55, "1 eV": 41, "1.25 eV": 36, "1.5 eV": 33, "2 eV": 29, "3 eV": 18, "5 eV": 8.1}, "colour_CIELAB": {"L*": 82, "a*": -1, "b*": 4, "C*": 5}, "sunlight_absorbed_by_an_opaque_piece_percent": 39, "daylight_through_a_10_nm_film_percent": 17, "width_of_hyperbolic_range_eV": 0.0, "absorption_of_a_small_sphere_in_water_um2_per_um3": {"400 to 700 nm": 12, "700 to 1350 nm": 3.9}, "mean_interband_ε2_from_800_to_2500_nm": 46}, "ground_state": {"method": "r²SCAN", "program": "dft", "energy_above_hull_meV_per_atom": 30, "magnetic_order": "ferrimagnetic", "kind_of_order_is_decided_in_this_method": false}, "notes_on_the_results": {"notes": ["The free electrons' plasma energy is 3.37 eV (3.2 along a, 2.5 along b and 4.2 along c). The plasmon is given for light polarised along c, where the crystal conducts best. That polarisation's ε₁ first rises through zero at 2.78 eV, but with an ε₂ of 14 that is too damped to count as a plasmon. The lowest zero that is sharp, or has little loss, is the plasmon at 17.86 eV.", "For light polarised along c, the ε₂ of the transitions between bands is already over 1 at 0.3 eV, the lowest energy that is looked at, so no onset is given. A clear window, in which it stays under 1 just above the plasmon, is looked for only where the plasmon lies under 5 eV.", "At 633 nm, by axis, ε is −0.98 + 32i along a, 5.4 + 32i along b and −3.5 + 24i along c. Depending on the polarisation, it reflects 61% along a, 58% along b and 59% along c, a contrast of 3 points.", "The absorption of a small sphere of it in water has no strong, clear peak between 0.5 and 5 eV, but rises to 68 μm² per μm³ by 5 eV. The sphere's plasmon needs ε₁ near −3.5 and a small ε₂.", "From 0.3 eV, the lowest energy that is looked at, to 2.14 eV, ε₁ is negative for one polarisation and positive for another, and that is the widest of several such stretches. But to count as hyperbolic it has to be larger in size than ε₂ in both, and no such range is 0.05 eV wide. Within that stretch it comes nearest at 1.76 eV, where ε is 2.2 + 35i along a, 6.2 + 31i along b and −5.5 + 28i along c.", "The remaining notes are on the crystal's structure and ground state.", "DFT often gives a metal weak moments that the real one lacks, so this one's may not be real."]}, "run_times": {"this_property": ["r²SCAN single point with independent-particle optics (8 atoms, 640 k-points, 320-point k-mesh for the optics, 113 bands, k·p interpolation between the k-points, spin-polarised): 46 s on 16 vCPUs (AMD EPYC)."]}}